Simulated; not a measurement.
{"formula": "Ge2ON2", "space_group": "Imm2", "property": "elastic stiffness", "method": {"name": "r²SCAN, from the stresses under strains of about 1% with the atoms relaxed, at 0 K", "program": "dft", "known_error": "In our tests of r²SCAN on semiconductors and insulators without moments, the bulk modulus was typically 6% from the measured one (167 crystals), and the shear modulus 4%, mostly too high (57)."}, "notes": ["The constants are the independent ones, in Voigt's notation, with x along a and y in the plane of a and b.", "The first three moduli are a polycrystal's, as Hill's means of Reuss's and Voigt's bounds, and they give the sound speeds and the Debye temperature. The hydrostatic bulk modulus is a single crystal's, in the limit of zero pressure. The minimum conductivity is Cahill's estimate of what vibrations alone would carry in the same solid fully disordered, at high temperature, and isn't the crystal's.", "An elastically stable crystal can still have unstable vibrations.", "The remaining notes are on the crystal's structure and ground state.", "The gap in r²SCAN is typically 20 to 30% too narrow, by our tests."], "caution": "Some of these results are doubtful; see the notes after them.", "values": {"bulk_modulus_GPa": 84.6, "shear_modulus_GPa": 59.1, "young_modulus_GPa": 144, "poisson_ratio": 0.22, "elastically_stable": true, "elastic_constants_GPa": {"C11": 354, "C12": 1.7, "C13": 45.1, "C22": 178, "C23": 41.4, "C33": 109, "C44": 55.5, "C55": 92.9, "C66": 21.8}, "density_g_per_cm3": 4.56, "hydrostatic_bulk_modulus_GPa": 78.3, "bulk_modulus_bounds_GPa": [78.3, 90.9], "shear_modulus_bounds_GPa": [47.3, 70.9], "universal_anisotropy_index": 2.7, "bulk_over_shear_modulus": 1.43, "young_moduli_along_x_y_z_GPa": [334, 161, 94.1], "linear_compressibilities_along_x_y_z_per_TPa": [1.93, 4.02, 6.82], "longitudinal_sound_speed_km_per_s": 5.99, "transverse_sound_speed_km_per_s": 3.6, "mean_sound_speed_km_per_s": 3.98, "debye_temperature_K": 494, "minimum_lattice_thermal_conductivity_W_per_m_K": 1.3}, "structure": {"cell": {"a": 3.067, "b": 9.223, "c": 4.873}, "sites": [["Ge", "4d", 0, 0.1756, 0], ["O", "2a", 0, 0, 0.1405], ["N", "4d", 0, 0.2948, 0.3039]], "relaxed_in": "r²SCAN", "starting_structure": "a calculated one from the Alexandria database"}, "ground_state": {"method": "r²SCAN", "program": "dft", "energy_above_hull_meV_per_atom": 31, "magnetic_order": "none"}, "notes_on_the_results": {"notes": ["The crystal is so anisotropic that its polycrystal's shear modulus, and what follows from that, is only a rough guide.", "The remaining notes are on the crystal's structure and ground state.", "Another structure of this formula, a measured one (COD 1001224) in space group Cmc2_1, lies 26 meV per atom below the crystal."]}, "run_times": {"this_property": ["r²SCAN relaxation in a fixed cell for the elastic constants, 7 runs (5 atoms, 240 k-points): from 23 s (2 steps) to 38 s (5 steps) on 4 vCPUs (Intel Xeon), summing to 3.7 min."]}}